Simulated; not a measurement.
{"title": "A matched pair for the selective deposition of Mo: Mo(C₆H₆)₂, with SiMe₂(NMe₂)₂ as the inhibitor, on W(110) and on Si₃N₄", "precursor": "Mo(C₆H₆)₂ [bis(benzene)molybdenum]", "inhibitor": "SiMe₂(NMe₂)₂ [bis(dimethylamino)dimethylsilane]", "co-reactant": "H₂ [hydrogen]", "series": ["Selective deposition: each precursor, after SiMe₂(NMe₂)₂ [bis(dimethylamino)dimethylsilane], on two surfaces. The first is bare W(110), and the second is amorphous Si₃N₄ with 4.3 NH₂ and 4.3 NH per nm²", "Selective deposition: Mo(C₆H₆)₂ [bis(benzene)molybdenum], after each inhibitor, on two surfaces. The first is bare W(110), and the second is amorphous Si₃N₄ with 4.3 NH₂ and 4.3 NH per nm²"], "method": "Plane-wave PAW DFT, on periodic slabs. Learned potentials quenched any glass and proposed the poses and paths, and r²SCAN+rVV10 refined the lowest, so it gives the structures, bond lengths and charges. The other functionals' energies are single points on those structures, with hybrids only where the slab has a gap. A lower pose or path may exist, and only a few sorts of first reaction were searched. On a layer those were up to three sorts at what is left of the surface, and one attack on the inhibitor.", "known_errors": "Such calculations failed our test of whether they predict a measured selectivity. A kinetic rule, which we fixed beforehand, turned their energies into a call of growth on one surface, on the other, or with no selectivity. It was right for 22 of 50 published cases (44%), where always saying “no selectivity” is right for 25. Of the 25 selective cases it got 6 and had 3 backwards, and it called 9 of the other 25 selective. Where all the functionals agreed it was right for 19 of 38. On 24 further cases it got 11, as does that same guess. This tests the slabs, the energies and that rule together, and says nothing of any one energy's accuracy. The simpler comparisons of rates that are given here weren't tested themselves, and neither they nor the methods' agreement should be read as a forecast of whether or where a film grows. Each surface is one small, ideal patch, which is taken to stay as it is. A rate is that of the most reactive site that was found, however scarce, so a face with few such sites can seem as reactive as one with many. Steps, grain boundaries, dirt, later reactions, the precursor's decomposition in the gas and the growth of nuclei are left out, so a ratio of first steps' rates isn't a film's selectivity. This method's transition states missed our check against measurements: r²SCAN+rVV10 put 18 of 19, mostly of small molecules on silicon and metals, lower against the gas than experiments do, and was off by 0.38 eV on average (76% of their mean size, or 3.7 decades in a rate at 250 °C), and rev-vdW-DF2 by 0.30 eV (59%). A second check judged r²SCAN+rVV10's mean errors by pass marks that we fixed beforehand. Its measurements are mostly of small molecules, and its desorptions mostly of weakly bound ones, near 200 K. The 55 free-energy barriers to desorption from metals were 22% off, mostly too high, which passes, but is no better than guessing one value for all (rev-vdW-DF2 was 30% off, mostly too low, and misses). Without Au and Ag r²SCAN+rVV10's error is 32%, which would miss. The 31 on bare oxides and graphite were 18% off, which passes (rev-vdW-DF2 was 29% off, and misses). The 20 prefactors of desorption were 1.5 decades off, mostly too high, which only just passes, but is no better than guessing one value for all. The 16 free-energy barriers to a first reaction on metals were 26% off, mostly too low, which misses (rev-vdW-DF2 was 26% off, mostly too low, and misses). The 14 free-energy barriers to a layer's decomposition on metals were 51% off, mostly too high, which misses, and is no better than guessing one value for all (rev-vdW-DF2 was 50% off, and misses). The worst was four times too high, in a perfect layer that left its fragments no free site, and 3 more layers gave no value. The 10 chances that a precursor reacts at a collision were 4.2 decades off, too high in 8, which misses, and is no better than guessing one value for all (rev-vdW-DF2 was 4.0 decades off, too high in 8, and misses). About half of those references are our estimates from the dose that saturates a face, whereas the calculation is for its best site. The 12 chances that H₂ or CH₄ reacts at a collision with a metal were 1.6 decades off, too high in 12, which passes (rev-vdW-DF2 was 1.0 decades off, too high in 10, and passes). The 43 full layers' densities were 27% off, which misses. On metals the outcome was right for 42 of 43 molecules that react on heating, and 18 of 27 that leave whole, which misses. Another 5 of its slowest cases hadn't ended. No rate was checked for a precursor of Mo, Ru or Hf, on a native oxide, or for any precursor on a layer. The Si₃N₄ slab isn't in its lowest form. The values here count from the slab as it was prepared, unless they say otherwise.", "definitions": "Energies are electronic ones, in eV, with no zero-point term. A binding energy, a top and a reaction energy count from the surface and the molecule apart, and are negative where they lie lower. A reaction's top is its highest saddle, or what stands in for one, and its products may lie higher still. Its barrier is that top above the whole molecule's bound state, as it's given. No barrier was searched between that state and the gas or a path's start, so the desorption barrier is taken as the binding's size. A reaction's values are those of the site where its path was followed, and its product may lie lower at another. A table of the fastest reaction's rates takes each method's own fastest at each temperature. But on a layer each reaction's way in from the gas was followed too, and gives the top where it's the harder step. A layer's loss counts from the intact layer, with any co-reactant apart. It's that of one of the better-held molecules, so a weaker one may go sooner, and the last ones later. A method that has no value for it is given r²SCAN+rVV10's in the fates. Those and the uptakes are a freshly dosed layer's, before any co-reactant. A star marks what is bound to the surface, and ·H a molecule or ligand that has taken up a hydrogen.", "rates": {"about": "Rates are by transition-state theory, from each named method's energies on r²SCAN+rVV10's structures, with a value for each temperature. The spread is the range of the methods' logarithms. rev-vdW-DF2 and optB88-vdW are close kin, so their agreement shows little. Gases are ideal, with their translation, rigid rotation, symmetry number and spin. Calculated vibrations are r²SCAN+rVV10's harmonic ones, of the whole molecule and of the surface's light atoms that it engages. A small imaginary one counts as real, and any under 50 cm⁻¹ is raised to that. Estimated vibrations come from a rule of ours, which turns a gas's rigid motions into soft vibrations and is fitted to calculated ones, so their prefactors are only typical ones. On 919 calculated states, most of them outside that fit, it misses the free energy's thermal part by 12% on average (about 13-fold in a rate at 280 °C), and by far more with bulky ligands, so it's shifted to match a like calculated state where there is one. For a bulky precursor that is bonded or reacting on an insulator's layer, that shift instead comes from fits of ours to how tightly its structure is held, made on about 4,000 calculated states. With each face left out in turn, they miss those states' thermal part by 5% on average (about threefold in a rate at 250 °C). They're less sure in the most crowded states, and at a top that is no saddle. On a conductor's layer the same fits are used, and are less sure, since they were made on insulators. They're corrected there by half of their mean miss on the clean face, for that precursor or else for others. Every site is taken to cover 0.2 nm², to match the calculated one, to ignore its neighbours and to trap each molecule that strikes it while it's empty. Desorption follows from that by detailed balance. “At once” marks a constant over kT/h, about 10¹³ s⁻¹, where this theory fails and no spread is given. A reaction's rate is how fast an unreacted site is converted for good, if that were its only reaction. A product can fall back until its by-product leaves, or until a further step uses it up, which is assumed to take a second. Only the time that a site spends unreacted is counted, so a rate can exceed that step's. A layer's group that leaves as a molecule counts as lost only once it's in the gas. An H atom that splits off an arriving molecule on a metal is assumed not to return. The rate includes the wait for a molecule, so it can't exceed the collisions, and methods that all reach that limit may still differ on the barrier. Tunnelling, other conformers and a weakly bound molecule's free gliding are left out, so the spread isn't the whole error. These are single steps on an ideal face, and not rates of growth.", "celsius": [150, 250, 350], "pressures_Pa": {"precursor": 10, "inhibitor": 100, "co-reactant": 100}}, "surfaces": {"W(110)": {"is": "bare W(110)", "work_function_eV": {"r²SCAN+rVV10": 4.99}}, "Si₃N₄": {"is": "amorphous Si₃N₄ with 4.3 NH₂ and 4.3 NH per nm²", "note": "This is one patch of 1.2 nm² of one glass, whose sites differ from each other and from other patches'. Its top has tetrahedra that share an edge, which may be unusually reactive.", "slab's_band_edges_from_the_vacuum_eV": {"r²SCAN+rVV10": {"highest_filled": -4.53, "lowest_empty": -0.76}, "HSE06-D3(BJ)": {"highest_filled": -5.15, "lowest_empty": -0.75}}}}, "precursor_on_the_clean_surfaces": {"W(110)": {"cell": "1.13 nm², 64 atoms before the gas, 3×3 k-points and 510 eV", "doubts": ["Some of these results are doubtful; see the notes after them."], "whole_molecule": {"held_by": "4 bonds between its Mo and the face's W and 14 bonds between its C and the face's W", "shortest_distances_Å": {"its Mo to the face's W": 2.55, "its C to the face's W": 2.08}, "its_most_stretched_bond": "Mo–C, by 82%", "bader_charge_of_the_bound_molecule_e": -2.24, "binding_energy_eV": {"r²SCAN+rVV10": -5.24, "rev-vdW-DF2": -4.55, "optB88-vdW": -4.1, "spread": "1.14 eV (22%)"}, "vibrations": "calculated", "desorption": {"log10_prefactor_per_second_at_250_C": 19.2, "log10_rate_constant_per_second": {"r²SCAN+rVV10": [-45.0, -32.7, -24.4], "rev-vdW-DF2": [-36.8, -26.0, -18.8], "optB88-vdW": [-31.5, -21.8, -15.2], "spread": [13.5, 10.9, 9.2]}}}, "fastest_reaction_by_r²SCAN+rVV10_at_250_C": {"equation": "Mo(C₆H₆)₂ → C₁₂H₁₁Mo* + H*, by C–H scission", "doubts": ["Its top is the highest structure on the lowest way through all that DFT's search calculated, and may be no true saddle.", "Some of these results are doubtful; see the notes after them."], "sort": "scission of one of its C–H bonds", "lengths_at_its_top_Å": {"C–H, parting": 1.74}, "bader_charge_of_the_gas's_atoms_at_its_end_e": -2.88, "reaction_energy_eV": {"r²SCAN+rVV10": -5.41, "rev-vdW-DF2": -4.67, "optB88-vdW": -4.19, "spread": "1.22 eV (23%)"}, "vibrations": "calculated", "log10_prefactor_per_second_at_250_C": 13.7, "notes_on_the_results": {"doubts": ["An approximate top stands in for its transition state, so its rate is rough. By r²SCAN+rVV10 at 250 °C its H could return within a second, so its rate holds only if that H is carried off.", "On its path the molecule comes near its periodic image, so the values include that contact."]}}, "log10_rate_of_the_fastest_reaction_per_site_per_second": {"r²SCAN+rVV10": [4.2, 4.2, 4.1], "rev-vdW-DF2": [4.2, 4.2, 4.1], "optB88-vdW": [4.2, 4.2, 4.1], "spread": [0.0, 0.0, 0.0]}, "other_reactions": [{"equation": "Mo(C₆H₆)₂ → Mo(C₆H₆)* + C₆H₆*", "doubts": ["Some of these results are doubtful; see the notes after them."], "r²SCAN+rVV10": {"reaction_energy_eV": -5.5}, "notes_on_the_results": {"doubts": ["One of its bonds parts where no saddle was located, so its saddle is that of another stage.", "On its path the molecule comes near its periodic image, so the values include that contact."]}}], "notes_on_the_results": {"doubts": ["The bound molecule comes within 2.2 Å of its periodic image, so its energy includes that contact.", "The bound molecule has a bond far longer than in the gas (Mo–C, by 82%), so it's only loosely called whole. Its binding, and the barriers that count from it, are those of a molecule that has already opened or partly come apart."]}}, "Si₃N₄": {"cell": "1.16 nm², 105 atoms before the gas, 1×1 k-points and 510 eV", "whole_molecule": {"held_by": "no bond or hydrogen bond, going by distances", "shortest_distances_Å": {"its Mo to the face's H": 2.92}, "bader_charge_of_the_bound_molecule_e": 0.01, "binding_energy_eV": {"r²SCAN+rVV10": -0.83, "rev-vdW-DF2": -0.71, "optB88-vdW": -0.92, "HSE06-D3(BJ)": -0.93, "ωB97M-V": -0.94, "spread": "0.23 eV (28%)"}, "vibrations": "calculated", "desorption": {"log10_prefactor_per_second_at_250_C": 16.7, "log10_rate_constant_per_second": {"r²SCAN+rVV10": [8.2, 9.9, 10.9], "rev-vdW-DF2": [9.6, 11.0, 11.9], "optB88-vdW": [7.1, 8.9, 10.2], "HSE06-D3(BJ)": [7.0, 8.8, 10.1], "ωB97M-V": [6.9, 8.8, 10.1], "spread": [2.7, 2.2, 1.8]}}}, "fastest_reaction_by_r²SCAN+rVV10_at_250_C": {"equation": "Mo(C₆H₆)₂ → Mo(C₆H₆)* + C₆H₆", "doubts": ["Some of these results are doubtful; see the notes after them."], "sort": "loss of its C₆H₆ to the gas", "lengths_at_its_top_Å": {"Mo–C, parting": 4.66, "Mo–N, forming": 2.37}, "reaction_energy_with_the_by_product_in_the_gas_eV": {"r²SCAN+rVV10": 0.9, "rev-vdW-DF2": 0.91, "optB88-vdW": 0.74, "HSE06-D3(BJ)": 0.77, "spread": "0.17 eV (19%)"}, "desorption_barrier_of_the_by_product_eV": {"r²SCAN+rVV10": 0.53, "rev-vdW-DF2": 0.45, "optB88-vdW": 0.62, "HSE06-D3(BJ)": 0.59, "spread": "0.17 eV (32%)"}, "vibrations": "calculated", "log10_prefactor_per_second_at_250_C": 12.5, "notes_on_the_results": {"doubts": ["Its saddle is very loose, or another motion's."]}}, "log10_rate_of_the_fastest_reaction_per_site_per_second": {"r²SCAN+rVV10": [-16.2, -13.2, -11.1], "rev-vdW-DF2": [-17.4, -14.1, -11.9], "optB88-vdW": [-13.3, -10.9, -9.1], "HSE06-D3(BJ)": [-14.0, -11.4, -9.6], "spread": [4.1, 3.2, 2.8]}, "other_reactions": [{"equation": "N–H* + Mo(C₆H₆)₂ → N–Mo(C₆H₆)(C₆H₆·H)*", "doubts": ["Its top is the highest structure on the lowest way through all that DFT's search calculated, and may be no true saddle."], "r²SCAN+rVV10": {"reaction_energy_eV": 0.22}, "notes_on_the_results": {"doubts": ["At 250 °C its product mostly falls back."]}}]}}, "inhibitor_on_the_clean_surfaces": {"W(110)": {"cell": "1.13 nm², 64 atoms before the gas, 3×3 k-points and 510 eV", "whole_molecule": {"held_by": "2 bonds between its N and the face's W", "shortest_distances_Å": {"its N to the face's W": 2.38}, "its_most_stretched_bond": "Si–N, by 5%", "bader_charge_of_the_bound_molecule_e": -0.11, "binding_energy_eV": {"r²SCAN+rVV10": -1.95, "rev-vdW-DF2": -1.6, "optB88-vdW": -1.61, "spread": "0.35 eV (18%)"}, "vibrations": "calculated", "desorption": {"log10_prefactor_per_second_at_250_C": 20.9, "log10_rate_constant_per_second": {"r²SCAN+rVV10": [-1.4, 2.9, 5.7], "rev-vdW-DF2": [2.7, 6.2, 8.5], "optB88-vdW": [2.5, 6.1, 8.4], "spread": [4.1, 3.3, 2.8]}}}, "fastest_reaction_by_r²SCAN+rVV10_at_250_C": {"equation": "SiMe₂(NMe₂)₂ → C₆H₁₇N₂Si* + H*, by C–H scission", "sort": "scission of one of its C–H bonds", "lengths_at_its_top_Å": {"C–H, parting": 1.41}, "bader_charge_of_the_gas's_atoms_at_its_end_e": -0.96, "barrier_eV": {"r²SCAN+rVV10": 0.21, "rev-vdW-DF2": 0.23, "optB88-vdW": 0.34, "spread": "0.13 eV (62%)"}, "top_eV": {"r²SCAN+rVV10": -1.74, "rev-vdW-DF2": -1.37, "optB88-vdW": -1.27, "spread": "0.47 eV (27%)"}, "vibrations": "calculated and estimated", "log10_prefactor_per_second_at_250_C": 12.4}, "log10_rate_of_the_fastest_reaction_per_site_per_second": {"r²SCAN+rVV10": [5.3, 5.3, 5.2], "rev-vdW-DF2": [5.3, 5.3, 5.2], "optB88-vdW": [5.3, 5.3, 5.2], "spread": [0.0, 0.0, 0.0]}, "other_reactions": [{"equation": "SiMe₂(NMe₂)₂ → SiMe₂(NMe₂)* + NMe₂*", "doubts": ["Some of these results are doubtful; see the notes after them."], "r²SCAN+rVV10": {"top_eV": -1.76}, "notes_on_the_results": {"doubts": ["On its path the molecule comes near its periodic image, so the values include that contact.", "Its reaction energy is that of a lower form of the product, to which no way was calculated."]}}]}, "Si₃N₄": {"cell": "1.16 nm², 105 atoms before the gas, 1×1 k-points and 510 eV", "whole_molecule": {"held_by": "1 hydrogen bond between its N and the face's H", "shortest_distances_Å": {"its N to the face's H": 2.31}, "bader_charge_of_the_bound_molecule_e": 0.0, "binding_energy_eV": {"r²SCAN+rVV10": -0.75, "rev-vdW-DF2": -0.66, "optB88-vdW": -0.92, "HSE06-D3(BJ)": -0.81, "ωB97M-V": -0.87, "spread": "0.26 eV (35%)"}, "vibrations": "calculated", "desorption": {"log10_prefactor_per_second_at_250_C": 18.2, "log10_rate_constant_per_second": {"r²SCAN+rVV10": [10.6, 12.0, 13.0], "rev-vdW-DF2": [11.7, 12.9, "at once"], "optB88-vdW": [8.6, 10.4, 11.7], "HSE06-D3(BJ)": [9.9, 11.5, 12.5], "ωB97M-V": [9.2, 11.0, 12.1], "spread": [3.1, 2.5, null]}}}, "fastest_reaction_by_r²SCAN+rVV10_at_250_C": {"equation": "N–H* + SiMe₂(NMe₂)₂ → N–SiMe₂(NMe₂)* + HNMe₂", "sort": "exchange of its NMe₂ with the face's N–H", "lengths_at_its_top_Å": {"N–H, parting": 1.69, "H–N, forming": 1.07, "Si–N, forming": 2.45}, "barrier_eV": {"r²SCAN+rVV10": 1.43, "rev-vdW-DF2": 1.38, "optB88-vdW": 1.43, "HSE06-D3(BJ)": 1.43, "ωB97M-V": 1.49, "spread": "0.11 eV (8%)"}, "top_eV": {"r²SCAN+rVV10": 0.68, "rev-vdW-DF2": 0.72, "optB88-vdW": 0.5, "HSE06-D3(BJ)": 0.61, "ωB97M-V": 0.62, "spread": "0.22 eV (32%)"}, "reaction_energy_with_the_by_product_in_the_gas_eV": {"r²SCAN+rVV10": -0.47, "rev-vdW-DF2": -0.41, "optB88-vdW": -0.56, "HSE06-D3(BJ)": -0.62, "ωB97M-V": -0.55, "spread": "0.21 eV (45%)"}, "desorption_barrier_of_the_by_product_eV": {"r²SCAN+rVV10": 0.43, "rev-vdW-DF2": 0.41, "optB88-vdW": 0.52, "HSE06-D3(BJ)": 0.48, "ωB97M-V": 0.45, "spread": "0.11 eV (26%)"}, "vibrations": "calculated", "log10_prefactor_per_second_at_250_C": 11.3}, "log10_rate_of_the_fastest_reaction_per_site_per_second": {"r²SCAN+rVV10": [-10.9, -9.2, -8.0], "rev-vdW-DF2": [-11.4, -9.6, -8.3], "optB88-vdW": [-8.8, -7.5, -6.6], "HSE06-D3(BJ)": [-10.1, -8.6, -7.5], "ωB97M-V": [-10.3, -8.7, -7.6], "spread": [2.6, 2.1, 1.7]}}}, "inhibitor_layers": {"W(110)": {"form": "a layer of SiC₄H₁₂N and C₂H₆N from SiMe₂(NMe₂)₂, held by Si–W and N–W bonds (SiMe₂(NMe₂)₂ → SiC₄H₁₂N* + C₂H₆N*)", "molecules_in_the_cell": 2, "molecules_per_nm2": 1.3, "height_Å": 4.6, "bonds_to_the_face_of_its_largest_fragment": {"Si–W": {"for_each_molecule": 2.0, "mean_Å": 2.73}, "N–W": {"for_each_molecule": 1.0, "mean_Å": 2.28}}, "share_of_the_face_hidden_from_above": 0.83, "widest_opening_from_above_Å": 2.0, "widest_opening_with_one_missing_Å": 6.2, "energy_of_adding_the_first_eV": {"r²SCAN+rVV10": -3.34, "rev-vdW-DF2": -3.0, "optB88-vdW": -2.93, "spread": "0.41 eV (12%)"}, "loss_by_heat": {"equation": "C₄H₁₂NSi* → CH₃* + C₃H₉NSi*", "doubts": ["Only the scission of one of each molecule's Si–C bonds was searched. Its other bonds may part far sooner.", "Some of these results are doubtful; see the notes after them."], "top_eV": {"r²SCAN+rVV10": 0.74, "optB88-vdW": 0.76}, "reaction_energy_eV": {"r²SCAN+rVV10": 0.48, "rev-vdW-DF2": 0.46, "optB88-vdW": 0.49, "spread": "0.03 eV (6%)"}, "vibrations": "calculated and estimated", "log10_rate_of_crossing_its_top_per_molecule_per_second": {"r²SCAN+rVV10": [4.2, 5.9, 7.0], "rev-vdW-DF2": [4.4, 6.0, 7.1], "optB88-vdW": [4.0, 5.7, 6.9], "spread": [0.4, 0.3, 0.2]}, "notes_on_the_results": {"doubts": ["By r²SCAN+rVV10 at 250 °C its product mostly falls back, so its rate of crossing is an upper limit on its decomposing by this path.", "In C₄H₁₂NSi* → CH₃* + C₃H₉NSi* nothing was followed to the gas. Its products lie where the path ended, which may be far above their lowest places. So the molecule may decompose nearly as fast as it crosses that top."]}}}, "Si₃N₄": {"no_layer": "No layer was built, since by r²SCAN+rVV10 the whole molecule leaves within a second even at 100 °C, and no reaction that was found would leave a lasting product within an hour at 1 kPa and up to 400 °C."}}, "precursor_on_a_full_layer": {"W(110)": {"note": "These take the layer as given, though r²SCAN+rVV10 doesn't show it to stay at 150 or 250 or 350 °C.", "cell": "1.48 nm², with 138 atoms in the slab and its layer, 2×2 k-points and a cutoff of 510 eV", "not_searched": ["No attack on the inhibitor was searched, since none of the usual sorts suits it and this precursor.", "The products of scission of its Mo–C₆H₆ bond didn't keep their bonds as DFT relaxed them."], "whole_molecule": {"held_by": "no bond or hydrogen bond, going by distances", "shortest_distances_Å": {"its H to an inhibitor's H": 2.14}, "height_of_its_Mo_above_the_undisturbed_layer's_highest_heavy_atom_Å": 2.9, "bader_charge_of_the_bound_molecule_e": 0.04, "binding_energy_eV": {"r²SCAN+rVV10": -0.63, "rev-vdW-DF2": -0.5, "optB88-vdW": -0.72, "spread": "0.22 eV (35%)"}, "vibrations": "estimated", "desorption": {"log10_prefactor_per_second_at_250_C": 16.4, "log10_rate_constant_per_second": {"r²SCAN+rVV10": [10.2, 11.4, 12.2], "rev-vdW-DF2": [11.8, 12.7, "at once"], "optB88-vdW": [9.2, 10.6, 11.5], "spread": [2.6, 2.1, null]}}}, "fastest_reaction_by_r²SCAN+rVV10_at_250_C": {"equation": "Mo(C₆H₆)₂ → C₁₂H₁₁Mo* + H*, by C–H scission", "doubts": ["Some of these results are doubtful; see the notes after them."], "sort": "scission of one of its C–H bonds", "lengths_at_its_top_Å": {"C–H, parting": 1.44}, "barrier_eV": {"r²SCAN+rVV10": 1.13, "rev-vdW-DF2": 1.17, "optB88-vdW": 1.25, "spread": "0.12 eV (11%)"}, "top_eV": {"r²SCAN+rVV10": 0.5, "rev-vdW-DF2": 0.67, "optB88-vdW": 0.52, "spread": "0.17 eV (34%)"}, "reaction_energy_eV": {"r²SCAN+rVV10": -0.15, "rev-vdW-DF2": 0.11, "optB88-vdW": -0.07, "spread": "0.26 eV (173%)"}, "vibrations": "estimated", "log10_prefactor_per_second_at_250_C": 11.5, "notes_on_the_results": {"doubts": ["By r²SCAN+rVV10 at 250 °C its H could return within a second, so its rate holds only if that H is carried off.", "The search moved inhibitors by up to 2.7 Å across the face, and the energies include that. No barrier to those moves was calculated, so the layer may block more than this shows."]}}, "log10_rate_of_the_fastest_reaction_per_site_per_second": {"r²SCAN+rVV10": [-5.1, -4.3, -3.7], "rev-vdW-DF2": [-7.1, -6.0, -5.1], "optB88-vdW": [-5.4, -4.6, -4.0], "spread": [2.0, 1.7, 1.4]}}}, "precursor_on_a_layer_with_one_molecule_missing": {"W(110)": {"note": "These take the layer as given, though r²SCAN+rVV10 doesn't show it to stay at 150 or 250 or 350 °C.", "cell": "1.48 nm², with 111 atoms in the slab and its layer, 2×2 k-points and a cutoff of 510 eV", "not_searched": ["No further reaction was searched, since in the learned potential the precursor reacts freely with the face itself."], "whole_molecule": {"held_by": "bonding of its Mo to the face's W and bonding of its C to the face's W", "shortest_distances_Å": {"its C to the face's W": 2.18, "its Mo to the face's W": 2.36}, "height_of_its_Mo_above_the_undisturbed_layer's_highest_heavy_atom_Å": -1.6, "bader_charge_of_the_bound_molecule_e": -2.17, "binding_energy_eV": {"r²SCAN+rVV10": -4.17, "rev-vdW-DF2": -3.49, "optB88-vdW": -3.27, "spread": "0.90 eV (22%)"}, "vibrations": "estimated", "desorption": {"log10_prefactor_per_second_at_250_C": 18.1, "log10_rate_constant_per_second": {"r²SCAN+rVV10": [-31.7, -22.2, -15.7], "rev-vdW-DF2": [-23.6, -15.6, -10.2], "optB88-vdW": [-21.0, -13.5, -8.4], "spread": [10.7, 8.7, 7.3]}}}, "fastest_reaction_by_r²SCAN+rVV10_at_250_C": {"equation": "Mo(C₆H₆)₂ → C₁₂H₁₁Mo* + H*, by C–H scission", "sort": "scission of one of its C–H bonds", "lengths_at_its_top_Å": {"C–H, parting": 1.62}, "barrier_eV": {"r²SCAN+rVV10": 0.36, "rev-vdW-DF2": 0.33, "optB88-vdW": 0.34, "spread": "0.03 eV (8%)"}, "top_eV": {"r²SCAN+rVV10": -3.81, "rev-vdW-DF2": -3.16, "optB88-vdW": -2.92, "spread": "0.89 eV (23%)"}, "reaction_energy_eV": {"r²SCAN+rVV10": -4.5, "rev-vdW-DF2": -3.81, "optB88-vdW": -3.55, "spread": "0.95 eV (21%)"}, "vibrations": "estimated", "log10_prefactor_per_second_at_250_C": 13.0}, "log10_rate_of_the_fastest_reaction_per_site_per_second": {"r²SCAN+rVV10": [4.2, 4.2, 4.1], "rev-vdW-DF2": [4.2, 4.2, 4.1], "optB88-vdW": [4.2, 4.2, 4.1], "spread": [0.0, 0.0, 0.0]}}}, "comparison": {"about": "These are calculated steps on ideal slabs, and no forecast of whether or where a film grows, even where the methods agree. A rule that we built on such steps called 22 of 50 published cases of selective deposition rightly (44%), where always saying “no selectivity” gets 25. What follows comes from the same states as the rates above. The precursor's uptake is how often an empty site gains it for at least a second. Where the bound molecule stays that long, every collision is assumed to count, less any that a calculated saddle before that state turns back. Otherwise it's the collisions times the chance of its likeliest reaction that leaves its central atom there. It has a range where a product can fall back or carry that atom off, or where the whole molecule, if it ignored its neighbours, would fill most sites but leaves within a second, as the further step that uses that state up takes a second or no time. Where r²SCAN+rVV10 has a by-product leave within that second, its calculated exit is the further step, and gives no range. By our own criterion the inhibitor stays where a lone molecule takes the layer's form within 100 s at 100 Pa, and then can't return to the gas within a second. A form that loses an H to a metal, or an acidic one to a bare metallic nitride's N or a metal's adsorbed O (whose hop to the metal is assumed), stays instead unless it's over 0.2 eV uphill in free energy, with that H adsorbed or gone as H₂ at 0.1 Pa, and always where we lack the H's energy. The layer is then taken to be complete, unless heat removes one of its molecules, or takes one over the top of a scission on a metal (other than a β hydrogen's), within a second, which may only thin it, and the precursor then has no rate. Nor has it where a form that wouldn't last crosses such a top, or loses one of two fragments other than H, sooner than it returns to the gas. Otherwise, where no form stays the surface is taken to be clean, though a few molecules may still break there, and where only another form does, whose layer wasn't calculated, the precursor has no rate. A layer is full by our own cut-off on what a further molecule gains, and a missing molecule's site is as it was before the inhibitor came. Further bonds, cross-links and reactions of a molecule's leftover ligands are left out, and only a few sorts of loss were searched. A form that has given off a by-product is assumed not to return, though on a hydroxylated oxide it might, by taking a neighbouring OH's proton.", "the_inhibitor's_fate": {"W(110)": {"note": "These leave out a possible way of decomposing, which wasn't searched.", "r²SCAN+rVV10": ["thins or decomposes", "thins or decomposes", "thins or decomposes"], "rev-vdW-DF2": ["thins or decomposes", "thins or decomposes", "thins or decomposes"], "optB88-vdW": ["thins or decomposes", "thins or decomposes", "thins or decomposes"]}, "Si₃N₄": {"r²SCAN+rVV10": ["reacts too slowly to stay", "reacts too slowly to stay", "reacts too slowly to stay"], "rev-vdW-DF2": ["reacts too slowly to stay", "reacts too slowly to stay", "reacts too slowly to stay"], "optB88-vdW": ["reacts too slowly to stay", "reacts too slowly to stay", "reacts too slowly to stay"], "HSE06-D3(BJ)": ["reacts too slowly to stay", "reacts too slowly to stay", "reacts too slowly to stay"], "ωB97M-V": ["reacts too slowly to stay", "reacts too slowly to stay", "reacts too slowly to stay"]}}, "log10_of_the_precursor's_uptake_on_W(110)_over_that_on_Si₃N₄": {"without the inhibitor": {"r²SCAN+rVV10": ["16.8 to 20.4", "14.5 to 17.4", "13.0 to 15.2"], "rev-vdW-DF2": ["18.0 to 21.6", "15.6 to 18.3", "13.9 to 16.0"], "optB88-vdW": ["15.0 to 17.5", "13.1 to 15.0", "11.8 to 13.3"], "spread": [4.1, 3.3, 2.7]}}, "at_250_C": {"the inhibitor": "By r²SCAN+rVV10, on W(110) the inhibitor thins or decomposes, and on Si₃N₄ it reacts too slowly to stay. On W(110) heat breaks up a better-held molecule of the layer in very roughly 10^-6 s (C₄H₁₂NSi* → CH₃* + C₃H₉NSi*, +0.5 eV), though its fragments may rejoin. What that leaves can differ from the calculated gap.", "without the inhibitor": "By r²SCAN+rVV10, on W(110) the precursor binds by 5.2 eV and stays, and is assumed to be taken up at every collision, which is an upper limit, as any barrier on its way in is left out. On W(110) its bound state already has a bond far longer than in the gas, and so is partly reacted. On Si₃N₄ the precursor is taken up by reacting (Mo(C₆H₆)₂ → Mo(C₆H₆)* + C₆H₆), at under 10^-10 s⁻¹. On Si₃N₄ that reaction may have an easier way than the one that is given, so the rate may be too low. Its calculated uptake is at least tenfold faster on W(110) by all 3 methods."}}, "run_times": {"about": "Measured hours of all the calculations that this pair draws on, most of which other records share. A card is a GPU.", "programs": ["dft", "dft", "PET-MAD-S 1.6.0", "simple-dftd3 1.7"], "r²SCAN+rVV10": {"core_hours": 1160.06, "card_hours": 0.58}, "rev-vdW-DF2": {"core_hours": 98.79}, "optB88-vdW": {"core_hours": 96.53}, "HSE06-D3(BJ)": {"core_hours": 0.23, "card_hours": 0.09}, "ωB97M-V": {"core_hours": 0.09, "card_hours": 0.15}, "searches, and other runs": {"core_hours": 437.24, "card_hours": 0.25}}}